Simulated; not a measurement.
{"formula": "Pd4Cu3Bi", "space_group": "P4/mmm", "property": "band gap", "method": {"name": "HSE06, without phonons or spin–orbit coupling, but for the values that name the coupling", "program": "dft", "known_error": "In our tests HSE06 closed several narrow gaps, of up to 0.3 eV, and an optical one of 0.75 eV. A zero can also be false where the real crystal has a lower symmetry."}, "structure": {"cell": {"a": 4.089, "c": 7.101}, "sites": [["Pd", "4i", 0, 0.5, 0.2289], ["Cu", "1a", 0, 0, 0], ["Cu", "1b", 0, 0, 0.5], ["Cu", "1c", 0.5, 0.5, 0], ["Bi", "1d", 0.5, 0.5, 0.5]], "relaxed_in": "r²SCAN", "starting_structure": "a calculated one from the Alexandria database"}, "values": {"band_gap_eV": 0.0, "band_gap_with_spin_orbit_eV": 0.0}, "ground_state": {"method": "r²SCAN", "program": "dft", "energy_above_hull_meV_per_atom": 35, "band_gap_eV": 0.0, "band_gap_with_spin_orbit_eV": 0.0, "magnetic_order": "none"}, "notes_on_the_results": {"notes": ["When HSE06 is made self-consistent with spin–orbit coupling, there is still no gap."]}, "run_times": {"this_property": ["HSE06 single point with band energies (8 atoms, 128 k-points, bands at 6 k-points): 16 s on 16 vCPUs (AMD EPYC).", "r²SCAN+SOC single point with band energies (8 atoms, 216 k-points, with a search for the band edges over many further k-points): 20 s on 16 vCPUs (AMD EPYC).", "HSE06+SOC single point with band energies (8 atoms, 128 k-points, bands at 3 k-points): 62 s on 32 vCPUs (AMD EPYC).", "Together these used 43 vCPU-minutes."]}}